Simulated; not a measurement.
{"formula": "Ba3Pd4Zn7", "space_group": "C2/m", "property": "plasma frequency and Fermi velocity", "method": {"name": "r²SCAN", "program": "The DFT code and BoltzTraP2 26.3.1", "known_error": "In our tests on 28 metals, its plasma frequencies missed the measured ones by 13% in the median and were mostly too high, most of all in the magnets Fe and FeSn, at 1.7 and 2.6 times the measured."}, "notes": ["BoltzTraP2 interpolated the bands from 4004 irreducible k-points. The sums over the Fermi surface are at 300 K, without spin–orbit coupling. The plasma frequency is Drude's, unscreened. All electrons are taken to have one mean free path λ, which isn't calculated. Correlations that make electrons heavier are left out."], "values": {"plasma_frequency_eV": 3.31, "rms_fermi_velocity_1e5_m_per_s": 4.78, "resistivity_times_mean_free_path_1e-16_ohm_m2": 23.1, "lowest_plasma_frequency_eV": 2.39, "highest_plasma_frequency_eV": 4.04, "resistivity_times_mean_free_path_along_best_axis_1e-16_ohm_m2": 16.2, "resistivity_times_mean_free_path_along_worst_axis_1e-16_ohm_m2": 39.7}, "structure": {"cell": {"a": 16.588, "b": 4.442, "c": 10.756, "beta": 128.94}, "sites": [["Ba", "2a", 0, 0, 0], ["Ba", "4i", 0.2968, 0, 0.307], ["Pd", "4i", 0.1023, 0, 0.8072], ["Pd", "4i", 0.3121, 0, 0.6131], ["Zn", "2c", 0, 0, 0.5], ["Zn", "4i", 0.1083, 0, 0.3869], ["Zn", "4i", 0.3039, 0, 0.0133], ["Zn", "4i", 0.4966, 0, 0.2625]], "relaxed_in": "r²SCAN", "starting_structure": "a calculated one from the Alexandria database"}, "ground_state": {"method": "r²SCAN", "program": "dft", "energy_above_hull_meV_per_atom": 46, "magnetic_order": "none"}, "notes_on_the_results": {"notes": ["The plasma frequency is 4.04 eV along b, 3.31 at 8° from the normal to the bc plane and 2.39 at 8° from c, with a root mean square of 3.31. On their own k-mesh, these sums have 0.41 states per eV and atom at the Fermi level.", "The resistivity times λ is 16.2 × 10⁻¹⁶ Ω m² along b, 23.4 at 7° from the normal to the bc plane and 39.7 at 7° from c, with a harmonic mean of 23.1."]}, "run_times": {"this_property": ["r²SCAN single point with band energies, 13 runs (14 atoms, 135 k-points): from 12 s (bands at 85 k-points) to 66 s (bands at 1,001 k-points) on 16 vCPUs (AMD EPYC), summing to 9.2 min.", "BoltzTraP2, band interpolation and Boltzmann transport, 4 runs (14 atoms, 8 bands): from 3 s (85 irreducible k-points) to 9 s (1,453 irreducible k-points) on 4 vCPUs (Intel Xeon), summing to 19 s.", "BoltzTraP2, band interpolation and Boltzmann transport (14 atoms, 8 bands, 4,004 irreducible k-points): 38 s on 32 vCPUs (AMD EPYC).", "Together these used 2.8 vCPU-hours."]}}